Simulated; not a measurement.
{"step": "MoOCl3* + Si(CH3)3* → MoOCl2* + SiCl(CH3)3*", "face": "Mo(110)", "about": "Part of a network of reactions for the thermal atomic layer deposition of Mo on itself. The slab was cut from the crystal at rev-vdW-DF2's lattice (a = 3.149 Å), and is 6.7 Å thick, with its lowest 50% of atoms held. In rev-vdW-DF2's tests of this slab with Cl, CO and an adatom, a finer k-mesh than the energies' moved an energy of adsorption by up to 0.03 eV (1.5%), a wider cell (where the site was the same) by 0.02 eV (0.8%), and more held layers by 0.02 eV (0.9%), where the percentages are of those energies' mean size. ", "method": "Plane-wave PAW DFT in our DFT code. rev-vdW-DF2 made the structures and vibrations, from starts that learned potentials proposed, and r²SCAN+rVV10, optB88-vdW and RPBE are single points on those structures. optB88-vdW is close kin to rev-vdW-DF2, so their agreement shows little, and RPBE has no dispersion, so it binds large fragments too weakly. A star marks what is adsorbed. Each fragment is alone in its cell on a clean face, where a film that grows is crowded and rough. Energies are electronic, with no zero-point energy unless they say so. The slab is Mo64, with its lowest 32 atoms held, in a cell of 1.12 nm² by 25 Å, with a dipole correction. Its k-mesh is 2×2 shifted for structures and 3×3 for energies, which are extrapolated from a Gaussian smearing of 0.2 eV. Each energy had a search for lower electronic states. rev-vdW-DF2's also tested for a magnet, and the other methods have spin only where it found one. Wavenumbers are with the slab held still, so by the reduced mass the stretch of a bond to one of its atoms is too low, by up to about half where that atom is much the lighter. Reactants and products are each at their lowest found, and apart, from runs that aren't among those timed here. For a metal complex that any cycle doses, a whole silane, H2, O2, O3 and N2O, that is only among the forms in which it lands from the gas. Atoms count as bonded within 1.22 times the sum of their covalent radii plus 0.1 Å, and hollows of different stacking aren't told apart.", "search": "The learned potential PET-MAD began 36 scans and 80 guesses with the bonds half made, and refined the lowest. DFT tried 1 of the lowest paths, and a lower one may exist. Moves between sites and conformers are taken to be faster than the step. One calculator jumped between all these structures, which is the likely cause of any warning on its trajectory's energy.", "known_errors": ["Against 15 barriers of small molecules on Ru, Rh, Ir and NiAl, derived from measurements (three are those of functionals that match molecular beams, one of them RPBE), the mean absolute error was 0.41 eV (46% of the mean size) in rev-vdW-DF2, 0.50 (55%) in r²SCAN+rVV10, 0.35 (39%) in optB88-vdW and 0.16 (18%) in RPBE. On average rev-vdW-DF2 put the 7 from the gas 0.56 eV (77%) too low, the 5 splittings on the surface 0.29 eV (31%) too low and the 3 recombinations 0.28 eV (22%) too high. In rev-vdW-DF2, 29 differences between them of over 0.2 eV (0.87 on average) were 58% off, and 86% had the right sign. So rev-vdW-DF2 missed our pass mark (0.2 eV and 25%, with differences under 50% off and 85% right in sign). RPBE met it. Trends between faces are barely tested. No measured case had a halogen, a precursor or a large ligand, or was on Mo or a silicide.", "In all 26 whole reactions that were checked against tabulated enthalpies (of metal halides, carbonyls and RuO₄), all four methods put the way from the gaseous precursor to the film too far uphill, by a mean 1.6 to 1.9 eV a molecule (47% to 57% of the mean size). Their spread doesn't show this error, and how it's shared among the steps is unknown.", "A random 162 steps were searched again on PET-MAD alone, about three times as hard and from another seed. In rev-vdW-DF2 its top was over 0.1 eV lower (about 14% of a typical barrier) in 24, and that much higher in 11. Only 10 of the lower ones were converged saddles that lead to the products, and those were at most 0.5 eV lower.", "As a test of the program alone, VASP made r²SCAN+rVV10 single points on the same structures for 1099 steps of smaller fragments without spin. Its barriers differed from our DFT code's by a mean 0.004 eV (0.6% of their mean size), and by at most 0.03."], "outcome": "On the lowest proposed path DFT couldn't converge this step's saddle, so the barrier is only an estimate, which may be too high or too low. The top is no stationary point: DFT relaxed it with its reacting coordinates held where PET-MAD's path was highest, and with springs on any other bond within the adsorbate that was about to part. Its distances from the slab were held too, as a first relaxation slid away from that point or was otherwise unsound. ", "reaction_energy_eV": {"rev-vdW-DF2": 1.27, "r²SCAN+rVV10": 1.51, "optB88-vdW": 1.06, "RPBE": 0.47, "range": "1.04 eV, 97% of their mean size (0.45 eV without RPBE)", "signs": "agree"}, "in_rev-vdW-DF2": {"apart": {"MoOCl3*": "Mo to 4 Mo; Cl to 3 Mo; Cl to 2 Mo (×2); O to 3 Mo", "Si(CH3)3*": "C to 1 Mo (×2); H to 1 Mo (×2); Si to 3 Mo", "MoOCl2*": "Mo to 4 Mo; Cl to 1 Mo (×2); O to 3 Mo", "SiCl(CH3)3*": "Cl to 1 Mo"}, "at_the_top": {"bonds_to_the_slab_Å": {"Mo1–Mo(s)": [2.4, 2.47, 3.0, 3.37], "Cl2–Mo(s)": [2.61, 2.66], "Cl3–Mo(s)": [2.6, 2.61], "Cl4–Mo(s)": [2.5, 2.52], "O5–Mo(s)": [2.08, 2.14, 2.16], "C6–Mo(s)": [2.45], "Si10–Mo(s)": [2.72, 2.76, 2.84]}, "own_bonds_Å": {"Mo1–Cl2": 2.53, "Mo1–Cl3": 2.52, "Mo1–O5": 2.17, "Cl4–Si10": 2.29, "C6–Si10": 2.04, "Si10–C11": 1.91, "Si10–C15": 1.93}, "bader_charge_e": -2.49, "bader_charges_e": {"Mo1": 0.65, "Cl2": -0.63, "Cl3": -0.61, "Cl4": -0.69, "O5": -1.11, "C6": -0.68, "Si10": 1.86, "C11": -0.66, "C15": -0.7}, "work_function_eV": {"clean": 4.84, "with_it": 4.05}, "d_band_centre_of_the_bonded_atoms_when_clean_eV": -0.21, "largest_move_of_a_slab_atom_Å": 0.24, "wavenumbers_cm-1": "27 29 57 78 91 99 110 124 133 143 159 170 179 195 208 210 228 233 237 271 290 311 339 344 354 369 417 422 572 600 652 694 715 778 801 840 1197 1245 1265 1330 1342 1379 1401 1403 1412 2615 2781 2923 2927 2945 2993 3017 3024 3046"}}, "notes": ["SiCl(CH3)3* is taken as it lands from the gas, with no full bond from its Si to the slab. A form with one may be much lower, and may be the one in which it lands on another face."], "run_times": ["a search for a fragment's poses with the learned potential PET-MAD (69 atoms): 358 s on 16 vCPUs (AMD EPYC).", "a search for a step's saddles with the learned potential PET-MAD (82 atoms): 3,338 s on 16 vCPUs (Intel Xeon).", "rev-vdW-DF2 search for a saddle and its ends in our DFT code, with the learned potential PET-MAD choosing the steps (82 atoms): 1,167 s on 16 vCPUs (AMD EPYC).", "rev-vdW-DF2 relaxation of a slab in our DFT code (64 atoms): 29 s on 16 vCPUs (AMD EPYC).", "rev-vdW-DF2 single point on a slab in our DFT code, with a search for lower electronic states, 3 runs (64 to 82 atoms): 20 to 372 s each on 16 vCPUs (AMD EPYC).", "r²SCAN+rVV10 single point on a slab in our DFT code, with a search for lower electronic states, 2 runs (64 to 82 atoms): 166 to 168 s each on 16 vCPUs (AMD EPYC).", "optB88-vdW single point on a slab in our DFT code, with a search for lower electronic states, 2 runs (64 to 82 atoms): 41 to 68 s each on 16 vCPUs (AMD EPYC).", "RPBE single point on a slab in our DFT code, with a search for lower electronic states, 2 runs (64 to 82 atoms): 45 to 73 s each on 16 vCPUs (AMD EPYC).", "rev-vdW-DF2 relaxation of a held top in our DFT code, with the learned potential PET-MAD choosing the steps (82 atoms): 127 s on 16 vCPUs (Intel Xeon).", "rev-vdW-DF2 force constants of an adsorbate by finite differences in our DFT code, 3 runs (82 atoms): 647 to 1,289 s each on 16 vCPUs (AMD EPYC, Intel Xeon)."]}